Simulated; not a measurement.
{"formula": "CsPbBr3", "space_group": "Pnma", "property": "relaxed structure and ground state", "method": {"name": "r²SCAN+D4", "program": "dft", "in_general": "The crystal is relaxed with density functional theory in a plane-wave PAW code, using r²SCAN+D4, with spin. That is r²SCAN, a meta-GGA functional, with the D4 correction for dispersion forces. DFT starts from a learned potential's guess (PET-MAD or PET-OMat) where that lies near the starting structure, and from the starting structure too where the guess goes far. A few collinear magnetic orders are tried wherever a moment survives, and the relaxation keeps the starting symmetry unless such an order lowers it. All this is at 0 K, for perfectly ordered crystals, without zero-point energy, spin–orbit coupling or a Hubbard U. D4 adds an attraction between pairs of atoms, whose strength goes by their elements, their numbers of neighbours and their estimated charges, and a term for triples. For many elements the pairs' strength can change abruptly with the number of neighbours, which put steps of up to 40 meV per atom in the energies of their measured crystals as we scaled the cells. Such steps turned up with Be, Na, Mg, K, Ca, Cr, Mn, Fe, Co, Ni, Rb, Sr, Tc, Ru, Pd, In, Sn, Cs, Ba, Eu, Re, Os, Tl and Pb, though seldom with some of them. Smaller ones, of up to about 7 meV per atom, also turned up with some of the other elements, most often Mo and W.", "caveats": ["Spin–orbit coupling, which is left out, may narrow this gap. In our tests on 186 insulators with lead, pooled over methods from PBE and r²SCAN to hybrids and G₀W₀, it took 0.3 eV off the gap in the median, and up to 1.4."]}, "notes": ["The dispersion term of r²SCAN+D4 can change abruptly with an atom's number of neighbours. As we scaled measured crystals' cells, this put steps of up to 5 meV per atom in the energies of some with Cs, and of up to 13 meV per atom in the energies of some with Pb. We didn't check this crystal or its elements' references for such a step. One could make its cell and energy wrong."], "structure": {"cell": {"a": 8.436, "b": 11.762, "c": 8.049}, "sites": [["Cs", "4c", 0.066, 0.25, 0.4793], ["Pb", "4a", 0, 0, 0], ["Br", "4c", 0.4926, 0.25, 0.571], ["Br", "8d", 0.2003, 0.5366, 0.6958]], "relaxed_in": "r²SCAN+D4", "starting_structure": "a measured one from the Crystallography Open Database", "before_relaxation": {"space_group": "Pnma", "cell": {"a": 8.244, "b": 11.735, "c": 8.198}, "sites": [["Cs", "4c", 0.031, 0.25, 0.493], ["Pb", "4a", 0, 0, 0], ["Br", "4c", 0.4963, 0.25, 0.5455], ["Br", "8d", 0.2065, 0.5239, 0.7061]]}}, "values": {"volume_Å3_per_atom": 39.93, "density_g_per_cm3": 4.82, "formation_energy_eV_per_atom": -1.484, "band_gap_eV": 2.4, "least_direct_gap_eV": 2.4, "magnetic_order": "none"}, "measured": ["Measured at an unlisted temperature: a = 8.244 Å, b = 11.735 Å and c = 8.198 Å (Stoumpos et al., Crystal Growth & Design, 2013; COD 4510745). The relaxed volume is 0.7% larger. In the measured cell, the relaxed fractional coordinates put every atom within 0.31 Å of its measured place."], "notes_on_the_results": {"notes": ["Relaxed CsPbBr₃: space group Pnma, 20 atoms in the primitive cell, 39.93 Å³ per atom, 4.82 g/cm³", "Neighbours: Cs has 9 Br (8 at 3.65 to 3.96 and 1 at 4.47 Å) [1 more Br at 4.89 Å]. Pb has 6 Br (2 at 3.00 and 4 at 3.01 Å) [PbBr₆ octahedron]. Br1 has 2 Pb at 3.00 Å (158° apart) and 3 Cs (2 at 3.67 and 1 at 4.47 Å). Br2 has 2 Pb at 3.01 Å (151° apart) and 3 Cs (1 at 3.65, 1 at 3.92 and 1 at 3.96 Å).", "DFT ends in this structure both from the starting structure and from a learned potential's guess.", "Formation energy: −1.484 eV per atom, from bcc Cs (space group Im-3m), fcc Pb (space group Fm-3m) and solid Br₂ (space group Cmce).", "Magnetism: no moments survive from a start with parallel spins.", "Band gap (r²SCAN+D4): 2.40 eV, direct, at Γ. Spin–orbit coupling, which is left out, may narrow this gap. In our tests on 186 insulators with lead, pooled over methods from PBE and r²SCAN to hybrids and G₀W₀, it took 0.3 eV off the gap in the median, and up to 1.4."]}, "run_times": {"this_calculation": ["r²SCAN+D4 single point, 2 runs (20 atoms, 18 k-points, spin-polarised): 1.7 to 1.8 min each on 4 vCPUs (Intel Xeon).", "r²SCAN+D4 relaxation, 2 runs (20 atoms): 26 s (72 k-points, 3 steps) and 40 s (18 k-points, 7 steps) on 16 vCPUs (AMD EPYC).", "r²SCAN+D4 relaxation (20 atoms, 8 k-points, 7 steps): 71 s on 4 vCPUs (AMD EPYC).", "r²SCAN+D4 single point with band energies (20 atoms, 18 k-points, bands at 47 k-points): 15 s on 16 vCPUs (AMD EPYC).", "r²SCAN+D4 single point with band energies (20 atoms, 18 k-points, bands at 4 k-points): 17 s on 4 vCPUs (AMD EPYC).", "Together these used 42 vCPU-minutes."]}}